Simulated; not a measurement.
{"formula": "SrCaZnP2", "space_group": "Cmc2_1", "property": "elastic stiffness", "method": {"name": "r²SCAN, from the stresses under strains of about 1% with the atoms relaxed, at 0 K", "program": "dft", "known_error": "In our tests of r²SCAN on semiconductors and insulators without moments, the bulk modulus was typically 6% from the measured one (167 crystals), and the shear modulus 4%, mostly too high (57)."}, "notes": ["The constants are the independent ones, in Voigt's notation, with x along a and y in the plane of a and b.", "The first three moduli are a polycrystal's, as Hill's means of Reuss's and Voigt's bounds, and they give the sound speeds and the Debye temperature. The hydrostatic bulk modulus is a single crystal's, in the limit of zero pressure. The minimum conductivity is Cahill's estimate of what vibrations alone would carry in the same solid fully disordered, at high temperature, and isn't the crystal's.", "An elastically stable crystal can still have unstable vibrations.", "The remaining notes are on the crystal's structure and ground state.", "The gap in r²SCAN is typically 20 to 30% too narrow, by our tests."], "structure": {"cell": {"a": 4.147, "b": 16.181, "c": 6.949}, "sites": [["Sr", "4a", 0, 0.203, 0], ["Ca", "4a", 0, 0.028, 0.3146], ["Zn", "4a", 0, 0.4083, 0.1597], ["P", "4a", 0, 0.1625, 0.5717], ["P", "4a", 0, 0.4419, 0.5216]], "relaxed_in": "r²SCAN", "starting_structure": "a calculated one from the Open Quantum Materials Database"}, "values": {"bulk_modulus_GPa": 54.9, "shear_modulus_GPa": 36.1, "young_modulus_GPa": 88.8, "poisson_ratio": 0.23, "elastically_stable": true, "elastic_constants_GPa": {"C11": 131, "C12": 38.9, "C13": 29.6, "C22": 101, "C23": 39.6, "C33": 65.8, "C44": 33.4, "C55": 44.3, "C66": 49.4}, "density_g_per_cm3": 3.63, "hydrostatic_bulk_modulus_GPa": 52.7, "bulk_modulus_bounds_GPa": [52.7, 57.1], "shear_modulus_bounds_GPa": [34.1, 38.1], "universal_anisotropy_index": 0.66, "bulk_over_shear_modulus": 1.52, "young_moduli_along_x_y_z_GPa": [112, 72.9, 48.4], "linear_compressibilities_along_x_y_z_per_TPa": [3.92, 4.11, 11.0], "longitudinal_sound_speed_km_per_s": 5.32, "transverse_sound_speed_km_per_s": 3.15, "mean_sound_speed_km_per_s": 3.49, "debye_temperature_K": 364, "minimum_lattice_thermal_conductivity_W_per_m_K": 0.79}, "ground_state": {"method": "r²SCAN", "program": "dft", "energy_above_hull_meV_per_atom": 0, "magnetic_order": "none"}, "run_times": {"this_property": ["r²SCAN relaxation in a fixed cell for the elastic constants, 7 runs (10 atoms, 120 k-points): from 11 s (2 steps) to 21 s (4 steps) on 16 vCPUs (AMD EPYC), summing to 1.9 min."]}}